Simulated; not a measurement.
{"formula": "YWO4", "space_group": "C2", "property": "band gap", "method": {"name": "HSE06, without phonons or spin–orbit coupling", "program": "dft", "known_error": "In our one test on a magnet of a 4d or 5d metal HSE06's gap was about 2 eV wider than the measured one, and in 44 magnetic insulators of 3d metals it missed by 0.7 eV on average."}, "notes": ["Those differ slightly, which adds to the error of any difference between the runs, and can by itself fail a check.", "Whether the gap is direct is judged in the zone of the magnetic cell, which is twice as large as the crystal's primitive cell and folds its bands.", "Spin–orbit coupling, which is left out, may change this gap.", "An atomic sphere holds only a third to three quarters of a 4d or 5d ion's spin.", "The remaining notes are on the crystal's structure and ground state.", "The gap in r²SCAN+U may be too narrow, but a U on Mo or W can also open a gap in a crystal that is really a metal.", "The magnetic orders were compared without spin–orbit coupling, which is strong on W, and can change which is lowest.", "r²SCAN+U can choose the wrong magnetic order, or give one to a crystal that really has none."], "caution": "Some of these results are doubtful; see the notes after them.", "structure": {"cell": {"a": 6.908, "b": 10.954, "c": 5.079, "beta": 130.28}, "sites": [["Y", "2a", 0, 0, 0], ["Y", "2b", 0, 0.2693, 0.5], ["W", "2a", 0, 0.5343, 0], ["W", "2b", 0, 0.7272, 0.5], ["O", "4c", 0.147, 0.8394, 0.417], ["O", "4c", 0.1556, 0.4195, 0.8922], ["O", "4c", 0.235, 0.6654, 0.9513], ["O", "4c", 0.2421, 0.6066, 0.4748]], "relaxed_in": "r²SCAN+U (U = 3 eV on W)", "starting_structure": "a calculated one from the Alexandria database"}, "values": {"band_gap_eV": 0.68, "gap_type": "indirect", "least_direct_gap_eV": 0.71, "band_gap_with_spin_orbit_eV": null, "sizes_of_the_largest_moments_within_atomic_spheres_μB": {"W": 0.79}}, "ground_state": {"method": "r²SCAN+U", "program": "dft", "energy_above_hull_meV_per_atom": 46, "band_gap_eV": 0.85, "band_gap_with_spin_orbit_eV": 0.8, "magnetic_order": "antiferromagnetic"}, "notes_on_the_results": {"notes": ["HSE06 can hold up moments and open a false gap in a compound of a 4d or 5d metal that is really a metal, as many ruthenates and molybdates are.", "HSE06 with spin–orbit coupling isn't set up here for magnets. The change that the coupling makes in r²SCAN+U would leave a gap of 0.63 eV, but what it does to this partly filled shell there needn't hold in HSE06.", "The remaining notes are on the crystal's structure and ground state.", "Another structure of this formula, one built by analogy in space group P2/c, lies 42 meV per atom below the crystal."]}, "run_times": {"this_property": ["HSE06 single point with band energies (24 atoms, 24 k-points, bands at 3 k-points, spin-polarised): 2.1 min on 16 vCPUs (AMD EPYC).", "PBEsol+U single point, 2 runs (24 atoms, 12 k-points, spin-polarised): 14 s each on 4 vCPUs (AMD EPYC).", "PBEsol+U search for the lowest filling of the orbitals (24 atoms, 12 k-points, spin-polarised, light settings): 75 s on 4 vCPUs (AMD EPYC).", "HSE06 single point with band energies (24 atoms, 24 k-points, bands at 3 k-points, spin-polarised): 5.3 min on 16 vCPUs (AMD EPYC).", "Together these used 2.1 vCPU-hours."]}}